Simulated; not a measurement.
{"formula": "LaAuTe2", "space_group": "Pbcm", "property": "infrared spectrum", "method": {"name": "r²SCAN+rVV10, from the harmonic vibrations at Γ and the Born charges, with the response to a field in r²SCAN", "program": "dft", "known_error": "In our tests of r²SCAN on 200 measured infrared and Raman lines of 41 crystals, half of the frequencies were within 1.6% and nine in ten within 7%, soft ones worst, but no intensity was compared with a measurement."}, "notes": ["By symmetry, the optical modes are 6Ag + 8B1g + 6B2g + 4B3g, seen in Raman spectra alone; 5B1u + 7B2u + 5B3u, seen in infrared spectra alone; and 4Au, seen in neither.", "Only a few kinds of bond are examined in naming a mode's motion, so it may also stretch others.", "The lines are at their harmonic, transverse frequencies. Stability away from Γ wasn't calculated. Intensities are areas, averaged over directions and for a mole of the formula as it's written. A relative one has the largest as 100, and is null where symmetry forbids the line. Brackets give the direction of the field that is absorbed. Only the main shares of the kinetic energy are given.", "The values leave out spin–orbit coupling.", "The remaining notes are on the crystal's structure and ground state.", "Without spin–orbit coupling, a narrow gap in r²SCAN+rVV10 of a compound of Sb, Te, Hg or Tl can be too wide as well as too narrow.", "With spin–orbit coupling a gap in r²SCAN+rVV10 is usually too narrow, so it needn't be nearer the real one than the gap without."], "caution": "Some of these results are doubtful; see the notes after them.", "structure": {"cell": {"a": 6.837, "b": 8.085, "c": 8.445}, "sites": [["La", "4d", 0.1765, 0.0449, 0.25], ["Au", "4c", 0.4927, 0.25, 0], ["Te", "4c", 0.9083, 0.25, 0], ["Te", "4d", 0.3655, 0.4229, 0.25]], "relaxed_in": "r²SCAN+rVV10", "starting_structure": "a calculated one from the Open Quantum Materials Database"}, "values": {"infrared_active_lines": 17, "strongest_line_cm-1": 123, "its_intensity_km_per_mol": 218, "total_intensity_km_per_mol": 738, "highest_polar_longitudinal_frequency_cm-1": 164, "lines": [{"frequency_cm-1": 32, "symmetry": "Ag", "relative_intensity": null, "raman_active": true, "kinetic_energy": "Au 68%, Te 21%"}, {"frequency_cm-1": 32, "symmetry": "B2g", "relative_intensity": null, "raman_active": true, "kinetic_energy": "Au 47%, Te 44%"}, {"frequency_cm-1": 34, "symmetry": "B1u (∥ c)", "relative_intensity": 0, "raman_active": false, "kinetic_energy": "Au 85%"}, {"frequency_cm-1": 40, "symmetry": "B2g", "relative_intensity": null, "raman_active": true, "kinetic_energy": "Au 92%"}, {"frequency_cm-1": 41, "symmetry": "Au", "relative_intensity": null, "raman_active": false, "kinetic_energy": "Au 78%, Te 16%"}, {"frequency_cm-1": 44, "symmetry": "B2u (∥ b)", "relative_intensity": 0, "raman_active": false, "kinetic_energy": "Au 43%, Te 32%, La 25%"}, {"frequency_cm-1": 44, "symmetry": "B1g", "relative_intensity": null, "raman_active": true, "kinetic_energy": "Au 75%, Te 17%"}, {"frequency_cm-1": 45, "symmetry": "B3g", "relative_intensity": null, "raman_active": true, "kinetic_energy": "Au 85%"}, {"frequency_cm-1": 45, "symmetry": "B1u (∥ c)", "relative_intensity": 7, "raman_active": false, "kinetic_energy": "Au 39%, Te 38%, La 24%"}, {"frequency_cm-1": 52, "symmetry": "B2g", "relative_intensity": null, "raman_active": true, "kinetic_energy": "La 49%, Te 31%, Au 20%"}, {"frequency_cm-1": 53, "symmetry": "B1g", "relative_intensity": null, "raman_active": true, "kinetic_energy": "La 45%, Te 43%"}, {"frequency_cm-1": 62, "symmetry": "B3u (∥ a)", "relative_intensity": 0, "raman_active": false, "kinetic_energy": "Au 50%, Te 29%, La 21%"}, {"frequency_cm-1": 65, "symmetry": "B1g", "relative_intensity": null, "raman_active": true, "kinetic_energy": "Au 68%, Te 27%"}, {"frequency_cm-1": 66, "symmetry": "B2u (∥ b)", "relative_intensity": 0, "raman_active": false, "kinetic_energy": "Au 75%, Te 24%"}, {"frequency_cm-1": 73, "symmetry": "B1g", "relative_intensity": null, "raman_active": true, "kinetic_energy": "La 57%, Te 39%"}, {"frequency_cm-1": 74, "symmetry": "Ag", "relative_intensity": null, "raman_active": true, "kinetic_energy": "Te 55%, La 38%"}, {"frequency_cm-1": 79, "symmetry": "B2u (∥ b)", "relative_intensity": 5, "raman_active": false, "kinetic_energy": "La 72%, Te 23%"}, {"frequency_cm-1": 82, "symmetry": "Au", "relative_intensity": null, "raman_active": false, "kinetic_energy": "La 73%"}, {"frequency_cm-1": 94, "symmetry": "Ag", "relative_intensity": null, "raman_active": true, "kinetic_energy": "La 53%, Te 38%"}, {"frequency_cm-1": 94, "symmetry": "B1u (∥ c)", "relative_intensity": 0, "raman_active": false, "kinetic_energy": "Te 99%"}, {"frequency_cm-1": 95, "symmetry": "Ag", "relative_intensity": null, "raman_active": true, "kinetic_energy": "Te 50%, La 47%"}, {"frequency_cm-1": 97, "symmetry": "B2u (∥ b)", "relative_intensity": 0, "raman_active": false, "kinetic_energy": "Te 95%"}, {"frequency_cm-1": 104, "symmetry": "B2g", "relative_intensity": null, "raman_active": true, "kinetic_energy": "Te 98%"}, {"frequency_cm-1": 110, "symmetry": "B3g", "relative_intensity": null, "raman_active": true, "kinetic_energy": "La 68%, Te 25%"}, {"frequency_cm-1": 113, "symmetry": "B1g", "relative_intensity": null, "raman_active": true, "kinetic_energy": "Te 85%"}, {"frequency_cm-1": 114, "symmetry": "B3u (∥ a)", "relative_intensity": 39, "raman_active": false, "kinetic_energy": "Te 49%, La 40%", "motion": "stretches Au–Te"}, {"frequency_cm-1": 119, "symmetry": "B3u (∥ a)", "relative_intensity": 42, "raman_active": false, "kinetic_energy": "Te 56%, La 41%"}, {"frequency_cm-1": 121, "symmetry": "Au", "relative_intensity": null, "raman_active": false, "kinetic_energy": "Te 81%, La 18%", "motion": "stretches Au–Te"}, {"frequency_cm-1": 123, "symmetry": "B2u (∥ b)", "relative_intensity": 100, "raman_active": false, "kinetic_energy": "La 52%, Te 47%"}, {"frequency_cm-1": 124, "symmetry": "B1g", "relative_intensity": null, "raman_active": true, "kinetic_energy": "Te 61%, La 37%"}, {"frequency_cm-1": 124, "symmetry": "B3g", "relative_intensity": null, "raman_active": true, "kinetic_energy": "Te 66%, La 30%", "motion": "stretches Au–Te"}, {"frequency_cm-1": 130, "symmetry": "B2g", "relative_intensity": null, "raman_active": true, "kinetic_energy": "Te 59%, La 38%"}, {"frequency_cm-1": 131, "symmetry": "Ag", "relative_intensity": null, "raman_active": true, "kinetic_energy": "Te 65%, La 21%", "motion": "stretches Au–Te"}, {"frequency_cm-1": 131, "symmetry": "B1u (∥ c)", "relative_intensity": 95, "raman_active": false, "kinetic_energy": "Te 55%, La 43%"}, {"frequency_cm-1": 131, "symmetry": "B2u (∥ b)", "relative_intensity": 27, "raman_active": false, "kinetic_energy": "Te 79%, La 20%"}, {"frequency_cm-1": 133, "symmetry": "B1g", "relative_intensity": null, "raman_active": true, "kinetic_energy": "Te 66%, La 32%"}, {"frequency_cm-1": 136, "symmetry": "B3u (∥ a)", "relative_intensity": 13, "raman_active": false, "kinetic_energy": "Te 91%", "motion": "stretches Au–Te"}, {"frequency_cm-1": 138, "symmetry": "Ag", "relative_intensity": null, "raman_active": true, "kinetic_energy": "Te 70%, La 30%"}, {"frequency_cm-1": 140, "symmetry": "B3u (∥ a)", "relative_intensity": 2, "raman_active": false, "kinetic_energy": "La 65%, Te 32%"}, {"frequency_cm-1": 145, "symmetry": "Au", "relative_intensity": null, "raman_active": false, "kinetic_energy": "Te 89%", "motion": "stretches Au–Te"}, {"frequency_cm-1": 145, "symmetry": "B3g", "relative_intensity": null, "raman_active": true, "kinetic_energy": "Te 95%", "motion": "stretches Au–Te"}, {"frequency_cm-1": 155, "symmetry": "B2u (∥ b)", "relative_intensity": 3, "raman_active": false, "kinetic_energy": "Te 57%, Au 42%", "motion": "stretches Au–Te"}, {"frequency_cm-1": 162, "symmetry": "B1g", "relative_intensity": null, "raman_active": true, "kinetic_energy": "Te 62%, Au 34%", "motion": "stretches Au–Te"}, {"frequency_cm-1": 162, "symmetry": "B1u (∥ c)", "relative_intensity": 3, "raman_active": false, "kinetic_energy": "Te 58%, Au 40%", "motion": "stretches Au–Te"}, {"frequency_cm-1": 164, "symmetry": "B2g", "relative_intensity": null, "raman_active": true, "kinetic_energy": "Te 61%, Au 39%", "motion": "stretches Au–Te"}]}, "ground_state": {"method": "r²SCAN+rVV10", "program": "dft", "energy_above_hull_meV_per_atom": 25, "magnetic_order": "none"}, "notes_on_the_results": {"notes": ["The second strongest line, at 131 cm⁻¹, is 95% as strong as the strongest, so a small error could make them change places.", "The Born charges, as means over directions and each element's atoms, are 4.49 for La, 0.49 for Au and −2.49 for Te. A line's dipole needn't follow from the mean Born charges, since their principal values run from −0.17 to 0.98 for Au and from −3.44 to −1.39 for Te."]}, "run_times": {"this_property": ["r²SCAN+rVV10 finite-difference Γ-point phonons with their ground state (16 atoms, 54 k-points): 5.5 min on 16 vCPUs (Intel Xeon).", "r²SCAN DFPT permittivity and Born charges with their ground state (16 atoms, 54 k-points, further k-points of its own for the field's response): 2.8 min on 16 vCPUs (Intel Xeon).", "Together these used 2.2 vCPU-hours."]}}